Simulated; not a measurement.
{"step": "SiHBr* → SiH* + Br*", "face": "HfSi(210)", "about": "Part of a network of reactions for the thermal atomic layer deposition of HfSi on itself. The slab was cut from the crystal at rev-vdW-DF2's lattice (a = 6.878, b = 3.778, c = 5.234 Å), and is 6.0 Å thick, with its lowest 42% of atoms held and Si outermost. In rev-vdW-DF2 it had the lowest surface energy of 39 endings of 9 low-index faces that aren't polar, each in its smallest cell, at chemical potentials midway between those of the film's equilibria with its two neighbouring solids. In rev-vdW-DF2's tests of this slab with Cl, CO and an adatom, a finer k-mesh than the energies' moved an energy of adsorption by up to 0.004 eV (0.2%), a wider cell (where the site was the same) by 0.009 eV (0.5%), and more held layers by 0.07 eV (4.1%), where the percentages are of those energies' mean size.", "method": "Plane-wave PAW DFT in our DFT code. rev-vdW-DF2 made the structures and vibrations, from starts that learned potentials proposed, and r²SCAN+rVV10, optB88-vdW and RPBE are single points on those structures. optB88-vdW is close kin to rev-vdW-DF2, so their agreement shows little, and RPBE has no dispersion, so it binds large fragments too weakly. A star marks what is adsorbed. Each fragment is alone in its cell on a clean face, where a film that grows is crowded and rough. Energies are electronic, with no zero-point energy unless they say so. The slab is Hf24Si24, with its lowest 20 atoms held, in a cell of 1.07 nm² by 22.5 Å, with a dipole correction. Its k-mesh is 2×2 shifted for structures and 3×3 for energies, which are extrapolated from a Gaussian smearing of 0.2 eV. Each energy had a search for lower electronic states. rev-vdW-DF2's also tested for a magnet, and the other methods have spin only where it found one. Wavenumbers are with the slab held still, so by the reduced mass the stretch of a bond to one of its atoms is too low, by up to about half where that atom is much the lighter. Reactants and products are each at their lowest found, and apart, from runs that aren't among those timed here. Atoms count as bonded within 1.22 times the sum of their covalent radii plus 0.1 Å, and hollows of different stacking aren't told apart.", "search": "The learned potential PET-MAD began 18 scans and 40 guesses with the bonds half made, and refined the lowest, which it also tried at 24 other places. Another learned potential climbed from 32 copies of the lowest tops. DFT tried 4 of the lowest paths, and a lower one may exist. Moves between sites and conformers are taken to be faster than the step. One calculator jumped between all these structures, which is the likely cause of any warning on its trajectory's energy.", "known_errors": ["Against 15 barriers of small molecules on Ru, Rh, Ir and NiAl, derived from measurements (three are those of functionals that match molecular beams, one of them RPBE), the mean absolute error was 0.41 eV (46% of the mean size) in rev-vdW-DF2, 0.50 (55%) in r²SCAN+rVV10, 0.35 (39%) in optB88-vdW and 0.16 (18%) in RPBE. On average rev-vdW-DF2 put the 7 from the gas 0.56 eV (77%) too low, the 5 splittings on the surface 0.29 eV (31%) too low and the 3 recombinations 0.28 eV (22%) too high. In rev-vdW-DF2, 29 differences between them of over 0.2 eV (0.87 on average) were 58% off, and 86% had the right sign. So rev-vdW-DF2 missed our pass mark (0.2 eV and 25%, with differences under 50% off and 85% right in sign). RPBE met it. Trends between faces are barely tested. No measured case had a halogen, a precursor or a large ligand, or was on Mo or a silicide.", "A random 162 steps were searched again on PET-MAD alone, about three times as hard and from another seed. In rev-vdW-DF2 its top was over 0.1 eV lower (about 14% of a typical barrier) in 24, and that much higher in 11. Only 10 of the lower ones were converged saddles that lead to the products, and those were at most 0.5 eV lower.", "As a test of the program alone, VASP made r²SCAN+rVV10 single points on the same structures for 1099 steps of smaller fragments without spin. Its barriers differed from our DFT code's by a mean 0.004 eV (0.6% of their mean size), and by at most 0.03."], "outcome": "The top is a saddle that was converged on DFT's forces, with a negative curvature along its mode. DFT relaxations from its two sides gave the structures before and after it. Those could stop at 0.05 eV/Å, so either may be a shelf and no true minimum.", "top_above_the_reactants_eV": {"rev-vdW-DF2": 0.04, "r²SCAN+rVV10": 0.05, "optB88-vdW": 0.01, "RPBE": 0.04, "range": "0.04 eV, of values near zero (0.04 eV without RPBE)"}, "reaction_energy_eV": {"rev-vdW-DF2": -0.1, "r²SCAN+rVV10": -0.12, "optB88-vdW": -0.19, "RPBE": -0.22, "range": "0.12 eV, 76% of their mean size (0.09 eV without RPBE)", "signs": "agree"}, "rates": {"about": "By transition-state theory, at kT/h over the highest in free energy of the top and the two sides, with no tunnelling, diffusion or count of equivalent paths. Where two fragments meet, a constant is per site, and is to be multiplied by both coverages. The adsorbate's atoms vibrate harmonically on a rigid slab, with imaginary modes and those under 50 cm⁻¹ raised to that, which understates the entropy of what is loosely bound.", "°C": [200, 300, 400], "forward": {"rev-vdW-DF2_zero_point_change_to_the_top_eV": -0.02, "rev-vdW-DF2_prefactor_over_the_top_at_300_°C_per_s": "4.2e+12", "log10_rate_constant_per_s": {"rev-vdW-DF2": [12.4, 12.4, 12.5], "r²SCAN+rVV10": [12.2, 12.3, 12.3], "optB88-vdW": [12.7, 12.7, 12.7], "RPBE": [12.3, 12.4, 12.4], "range": [0.5, 0.4, 0.4], "range_without_RPBE": [0.5, 0.4, 0.4]}}, "backward": {"rev-vdW-DF2_zero_point_change_to_the_top_eV": -0.01, "rev-vdW-DF2_prefactor_over_the_top_at_300_°C_per_s": "3.4e+12", "log10_rate_constant_per_s": {"rev-vdW-DF2": [11.2, 11.4, 11.6], "r²SCAN+rVV10": [10.7, 11.0, 11.3], "optB88-vdW": [10.5, 10.8, 11.1], "RPBE": [9.7, 10.2, 10.6], "range": [1.5, 1.2, 1.0], "range_without_RPBE": [0.7, 0.6, 0.5]}}}, "in_rev-vdW-DF2": {"apart": {"SiHBr*": "Si to 2 Hf and 1 Si; H to 1 Hf; Br to 1 Hf", "Br*": "Br to 1 Hf", "SiH*": "Si to 2 Hf and 1 Si; H to 1 Hf"}, "along_the_path": {"before": {"eV_against_the_top_on_the_structures_mesh": -0.03, "parting_Si1–Br3_Å": 2.58, "bonded": "Si to 2 Hf and 1 Si; H to 1 Hf; Br to 1 Hf"}, "top": {"eV_against_the_top_on_the_structures_mesh": 0.0, "parting_Si1–Br3_Å": 3.14, "bonded": "Si to 2 Hf and 2 Si; H to 1 Hf; Br to 1 Hf"}, "after": {"eV_against_the_top_on_the_structures_mesh": -0.04, "parting_Si1–Br3_Å": 3.98, "bonded": "Si to 2 Hf and 1 Si; H to 1 Hf; Br to 1 Hf"}}, "at_the_top": {"bonds_to_the_slab_Å": {"Si1–Hf(s)": [2.65, 2.74], "Si1–Si(s)": [2.81, 2.83], "H2–Hf(s)": [2.09], "Br3–Hf(s)": [2.59]}, "own_bonds_Å": {"Si1–H2": 1.57}, "bader_charge_e": -0.84, "bader_charges_e": {"Si1": 0.38, "H2": -0.65, "Br3": -0.57}, "work_function_eV": {"clean": 4.4, "with_it": 4.83}, "d_band_centre_of_the_bonded_atoms_when_clean_eV": 1.4, "largest_move_of_a_slab_atom_Å": 0.26, "wavenumbers_cm-1": "40i 49 58 165 212 231 501 966 1693", "structure_Å": "Si1 0.00 0.00 1.38; H2 1.52 -0.38 1.22; Br3 0.31 -2.98 2.31; Si(s) -0.90 -1.52 -0.83; Hf(s) 1.55 -0.25 -0.86; Hf(s) -1.54 1.18 -0.43; Si(s) 0.87 2.29 0.00; Hf(s) 0.83 -3.47 -0.17"}}, "run_times": ["a search for a fragment's poses with the learned potential PET-MAD (51 atoms): 134 s on 16 vCPUs (Intel Xeon).", "a search for a step's saddles with the learned potential PET-MAD (51 atoms): 219 s on 16 vCPUs (AMD EPYC).", "rev-vdW-DF2 search for a saddle and its ends in our DFT code, with the learned potential PET-MAD choosing the steps, 2 runs (51 atoms): 156 to 1,040 s each on 16 vCPUs (AMD EPYC, Intel Xeon).", "rev-vdW-DF2 relaxation of a slab in our DFT code (48 atoms): 69 s on 16 vCPUs (Intel Xeon).", "rev-vdW-DF2 single point on a slab in our DFT code, with a search for lower electronic states, 3 runs (48 to 51 atoms): 25 to 331 s each on 16 vCPUs (Intel Xeon).", "r²SCAN+rVV10 single point on a slab in our DFT code, with a search for lower electronic states, 2 runs (48 to 51 atoms): 90 to 118 s each on 16 vCPUs (AMD EPYC).", "optB88-vdW single point on a slab in our DFT code, with a search for lower electronic states, 2 runs (48 to 51 atoms): 37 to 50 s each on 16 vCPUs (AMD EPYC).", "RPBE single point on a slab in our DFT code, with a search for lower electronic states, 2 runs (48 to 51 atoms): 24 to 26 s each on 16 vCPUs (AMD EPYC).", "searches for saddles and their ends with a learned potential, and not DFT (51 atoms): 15 s on one shared H100.", "rev-vdW-DF2 force constants of an adsorbate by finite differences in our DFT code (51 atoms): 248 s on 16 vCPUs (Intel Xeon)."]}